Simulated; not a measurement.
{"formula": "Sr2YWO6", "space_group": "P2_1/c", "property": "Bader charges", "method": {"name": "r²SCAN+U (U = 3 eV on W), with Bader's analysis of the density", "program": "our DFT code", "known_error": "In our tests on over 100 crystals, our DFT code's and VASP's mean charges of an element differed by 0.01 e in the median, and by about 0.3 e at most, in perchlorates, where our DFT code's match a calculation with all the electrons."}, "notes": ["A Bader charge is not an oxidation state: in a salt it's usually smaller, and in an alloy it also counts how the atoms share the space.", "Our own script averages the atoms' charges, and gives any maximum of the density on a bond between two like atoms of a non-metal or metalloid to those atoms.", "The values leave out spin–orbit coupling.", "The remaining notes are on the crystal's structure and ground state.", "The gap in r²SCAN+U may be too narrow, but a U on Mo or W can also open a gap in a crystal that is really a metal.", "The magnetic orders were compared without spin–orbit coupling, which is strong on W, and can change which is lowest.", "r²SCAN+U can choose the wrong magnetic order, or give one to a crystal that really has none.", "A U can give moments to a compound with one d electron that really has none, as it does the metal SrVO₃, and VO₂, whose ions really pair."], "caution": "The crystal's structure or ground state is in some doubt; see the notes after the results.", "structure": {"cell": {"a": 5.788, "b": 5.832, "c": 10.154, "beta": 125.39}, "sites": [["Sr", "4e", 0.2478, 0.0379, 0.7524], ["Y", "2a", 0, 0, 0], ["W", "2d", 0.5, 0, 0.5], ["O", "4e", 0.1936, 0.1873, 0.4655], ["O", "4e", 0.2648, 0.7191, 0.4584], ["O", "4e", 0.3389, 0.0188, 0.2639]], "relaxed_in": "r²SCAN+U (U = 3 eV on W)", "starting_structure": "a calculated one from the Alexandria database"}, "values": {"mean_charges_e": {"Sr": 1.62, "Y": 2.2, "W": 2.87, "O": -1.38}, "mean_basin_volumes_Å3": {"Sr": 16.5, "Y": 12.0, "W": 9.6, "O": 14.2}}, "ground_state": {"method": "r²SCAN+U", "program": "our DFT code", "energy_above_hull_meV_per_atom": 14, "magnetic_order": "ferromagnetic", "kind_of_order_is_decided_in_this_method": false}, "notes_on_the_results": {"notes": ["The remaining notes are on the crystal's structure and ground state.", "The lowest calculated mixture of competing phases rests on the fitted energy of W, with which that metal's compounds are usually off by 0.1 eV for each of its atoms, and seldom by over 0.3. Alloys and other metal-rich compounds of W are left out in r²SCAN+U, and one of them might lower the mixture.", "The magnetic order is undecided, since the lowest states are too close to rank with confidence.", "The gap depends on the order: in r²SCAN+U and on the same k-points, another state, with opposed spins and no net moment, has a gap that is 0.26 eV wider."]}, "run_times": {"this_property": ["Our DFT code, r²SCAN+U single point with Bader charges (20 atoms, 192 k-points, spin-polarised): 49 s on 16 vCPUs (AMD EPYC)."]}}